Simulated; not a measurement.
{"formula": "Ca2Au4Zn5", "space_group": "Fmmm", "property": "relaxed structure and formation energy", "method": {"name": "r²SCAN", "program": "our DFT code", "known_error": "On alloys and other crystals with few anions or none in our tests, it missed measured formation enthalpies by 0.05 eV per atom and volumes by 1.5% on average. Its competing phases and elements may have used any of our builds. Put on one zero, their energies agreed within 0.13 meV per atom in nine of ten, but about one magnetic run in fifty ended in another state."}, "notes": ["A learned potential took the relaxation's first steps, and DFT finished it. No distortion of lower symmetry was looked for, except any that an order of spins or orbitals brings, so the crystal may be unstable against one.", "The values with spin–orbit coupling rest on a further run, with no atom moved. All the others leave it out. In our tests on six compounds, our DFT code and VASP differed by 0.01 eV per atom on average in the coupling's effect on the formation energy.", "The hull is built from a list of measured and predicted phases of these elements, in the same method. Most of those were relaxed by a learned potential and then loosely by DFT, which in a few left the potential's cell as it was.", "In our tests the cohesive energies of 22 transition metals missed by 0.4 eV per atom on average, and a compound carries its elements' errors in proportion.", "The states at the Fermi level are averaged over about 0.1 eV.", "A label such as Zn1 counts that element's sites, in the structure's order.", "The formation energy is relative to fcc Ca, fcc Au and hcp Zn.", "Our list of phases has no other structure of this formula, so none was compared."], "structure": {"cell": {"a": 5.402, "b": 9.261, "c": 16.976}, "sites": [["Ca", "8i", 0, 0, 0.3619], ["Au", "16m", 0, 0.1611, 0.1284], ["Zn", "4a", 0, 0, 0], ["Zn", "8e", 0.25, 0.25, 0], ["Zn", "8f", 0.25, 0.25, 0.25]], "relaxed_in": "r²SCAN", "before_relaxation": {"source": "a calculated one from the Alexandria database", "space_group": "Fmmm", "cell": {"a": 5.474, "b": 9.325, "c": 17.27}, "sites": [["Ca", "8i", 0, 0, 0.3658], ["Au", "16m", 0, 0.1605, 0.1288], ["Zn", "4a", 0, 0, 0], ["Zn", "8e", 0.25, 0.25, 0], ["Zn", "8f", 0.25, 0.25, 0.25]]}}, "values": {"formation_energy_eV_per_atom": -0.489, "energy_above_hull_meV_per_atom": 23, "cohesive_energy_eV_per_atom": 2.78, "band_gap_eV": 0.0, "states_at_fermi_level_per_eV_per_atom": 0.47, "unenhanced_sommerfeld_coefficient_mJ_per_K2_per_mol_of_atoms": 1.1, "density_g_per_cm3": 9.34, "volume_Å3_per_atom": 19.3, "magnetic_order": "none", "formation_energy_with_spin_orbit_eV_per_atom": -0.502, "band_gap_with_spin_orbit_eV": 0.0, "states_at_fermi_level_with_spin_orbit_per_eV_per_atom": 0.44, "dimensions_of_bonding": 3, "is_polar": false, "nearest_neighbours_Å": {"Au–Zn": 2.6, "Zn–Zn": 2.68, "Ca–Au": 3.09}, "neighbours": {"Ca": "6 Au (4 at 3.09 and 2 at 3.14 Å) and 10 Zn (4 at 3.28, 4 at 3.56 and 2 at 3.58 Å)", "Au": "5 Zn (2 at 2.60, 1 at 2.64 and 2 at 2.69 Å), 3 Au (1 at 2.98 and 2 at 3.16 Å) and 3 Ca (2 at 3.09 and 1 at 3.14 Å)", "Zn1": "4 Au at 2.64 Å, 4 Zn at 2.68 Å and 4 Ca at 3.58 Å [distorted icosahedron]", "Zn2": "4 Zn (2 at 2.68 and 2 at 2.70 Å), 4 Au at 2.69 Å and 4 Ca at 3.56 Å [distorted icosahedron]", "Zn3": "4 Au at 2.60 Å, 2 Zn at 2.70 Å and 4 Ca at 3.28 Å"}, "lowest_mixture_of_other_formulas": [{"formula": "CaAu2Zn2", "space_group": "I4/mmm", "share_of_atoms": 0.682, "formation_energy_eV_per_atom": -0.547, "structure_is_from": "OQMD"}, {"formula": "CaAu2Zn4", "space_group": "P4_2/mnm", "share_of_atoms": 0.318, "formation_energy_eV_per_atom": -0.439, "structure_is_from": "Alexandria"}], "energy_above_that_mixture_meV_per_atom": 23}, "notes_on_the_results": {"notes": ["The relaxed crystal is itself among the listed phases, one from Alexandria.", "No lower state came from starting with parallel spins."]}, "run_times": {"relaxation_and_ground_state": ["The learned potential PET-MAD, first guess at the structure, which DFT may not use (11 atoms): 10 s on 4 vCPUs (AMD EPYC).", "Our DFT code, r²SCAN single point, 5 runs (11 atoms): from 13 s (189 k-points, light settings) to 24 s (396 k-points) on 4 vCPUs (AMD EPYC), summing to 94 s.", "Our DFT code, r²SCAN relaxation, 2 runs (11 atoms): 10 s (192 k-points, 5 steps) and 17 s (396 k-points, 4 steps) on 16 vCPUs (AMD EPYC).", "Our DFT code, r²SCAN single point with band energies (11 atoms, 240 k-points, bands at 200 k-points): 18 s on 16 vCPUs (AMD EPYC).", "Our DFT code, r²SCAN single point with density of states (11 atoms, 96 k-points, 768-point k-mesh for the density of states): 13 s on 16 vCPUs (AMD EPYC).", "Our DFT code, r²SCAN+SOC single point with density of states (11 atoms, 96 k-points, 768-point k-mesh for the density of states): 43 s on 16 vCPUs (AMD EPYC).", "Together these used 34 vCPU-minutes."]}}